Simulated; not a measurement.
{"property": "binding energies and charge levels of a defect pair", "host": "bixbyite In₂O₃", "formula": "In2O3", "space_group": "Ia-3", "defect": "Ti on a site of In next to an interstitial O", "symbol": "Ti_In–O_i", "method": "The defects' values and the gaps are calculated by DFT, and not measured. The main ones are the hybrid HSE06's, with PBE0's and r²SCAN's beside them where those were obtained. The program is the DFT code, a plane-wave PAW code, at 420 eV, with one mean-value k-point in each supercell. In every functional the cell is held at r²SCAN's lattice, and the host's sites and the distances between them are r²SCAN's. At each charge r²SCAN relaxed many starts in the small cell (sites, bonds made or broken, spins and random moves), and the best of those in the main cell. HSE06 then relaxed the best few at the charges that might be stable, with further starts where a carrier might settle on one atom. PBE0, whose gap is wider, relaxed HSE06's lowest states again. Charged cells have Kumagai and Oba's correction (Phys. Rev. B 89, 195205), by our own code, with the static permittivity. Band edges are the perfect crystal's in the same functional, a hybrid's from a coarse mesh plus r²SCAN's change to a fine one, and they aren't shifted to the measured gap. As a check of the size, r²SCAN's lowest structures were relaxed again in the large cell. There is no spin–orbit coupling, dispersion term or vibrational energy. Each run's spin is collinear and fixed. Open shells with no net spin were tried only on dangling bonds in a covalent crystal, or where some moments had turned over by themselves. Holes on separate anions were mostly tried only with parallel spins, so their net spin is undecided.", "known_error": "Against 60 measured levels of pairs, most of them in Si and none a deep one in an oxide, this method's HSE06 missed by 0.09 eV on average and by at most 0.42, so close levels or spins may be in the wrong order, and 14 of the 60 came out metastable or at or beyond a band's edge. Against 18 measured binding energies HSE06 missed by 0.21 eV on average and by at most 0.74, nearly always binding too strongly. Other functionals' values weren't checked against measurements. Levels in wide-gap oxides and nitrides are probably less sure, since they move with the share of exact exchange. The large cell moved about 95% of r²SCAN's levels and bindings by 0.09 eV or less, though it tends to move a layered host's further. Searching 61 defects again, with three times the random moves, found a lower state in HSE06 for 5 of them, by 0.2 to 0.5 eV, and at 7 of 183 stable charges.", "definitions": "The two parts are nearest neighbours of their kinds of site, and an interstitial lies beside its partner or on an atom beside it. A binding energy is the separate parts' energy less the pair's, so it's positive where they attract. At a fixed charge the parts share it in the cheapest way that their counted states allow, which may leave a hole (h⁺) or an electron (e⁻) to the crystal. At a given Fermi level each has its own stable charge, and electrons come and go at that level. A neutral defect is the lowest of its neutral state and its charged ones with their carriers given to the crystal, at the band's edge or self-trapped. Each charge has the lowest sites, shape and spin that were found for it, so a level may join states on unlike sites. Levels are thermodynamic. Stable charges, structures and unlabelled values are HSE06's. A level at or just beyond an edge is of a localised state, and may lie inside the real gap, above all where HSE06's is too narrow. Another functional's values are for the same charges, from its own valence band, and may lie outside its own gap. They're left out where no such state was obtained in it, or its lowest isn't counted. A state isn't counted if a carrier has over 30% of its weight spread on the far half of the atoms, so shallow, hydrogen-like levels are missing, and such a donor or acceptor shows as charged across the gap. Nor is one in which the host breaks down at an extreme charge, by joining its anions with more holes than the parts bring or by further atoms leaving their sites, though most that have a milder charge's shape do count, as do most pairs with v_O at +2. Such states weren't searched in full. A state's energy is its cell's less the perfect cell's, with its electrons exchanged at the valence band's top and no reservoir for its atoms. Its nearest atoms are in Å from its middle. An atom's moment is the spin in its share of the cell, which can be a neighbour's dangling bond's. A small v is a vacancy.", "notes_with_values_in_HSE06_unless_they_name_another_method": ["Some of these results are doubtful; see the notes after them."], "band_gap_eV": {"HSE06": 2.6, "PBE0": 3.3, "r2SCAN": 1.66}, "binding_energies": {"at_fixed_charge": [{"reaction": "Ti_In(+1) + O_i(+1) → Ti_In–O_i(+2)", "binding_eV": {"HSE06": 0.24, "PBE0": 0.24, "r2SCAN": 0.25, "r2SCAN_in_the_large_cell": 0.23}}, {"reaction": "Ti_In(+1) + O_i(0) → Ti_In–O_i(+1)", "binding_eV": {"HSE06": 0.76, "PBE0": 0.75, "r2SCAN": 0.76, "r2SCAN_in_the_large_cell": 0.74}}, {"reaction": "Ti_In(+1) + O_i(-2) → Ti_In–O_i(-1)", "binding_eV": {"HSE06": 1.32, "PBE0": 1.32, "r2SCAN": 1.27, "r2SCAN_in_the_large_cell": 1.24}}], "by_fermi_level_in_HSE06": [{"fermi_level": "the host's own trapped hole's", "reaction": "Ti_In(+1) + O_i(+2) + e⁻ → Ti_In–O_i(+2)", "doubt": "Undecided, since in HSE06 it would move by -0.7 eV with the rearranged states that aren't counted.", "binding_eV": {"HSE06": -0.3}}, {"fermi_level": "mid-gap", "reaction": "Ti_In(+1) + O_i(0) → Ti_In–O_i(+1)", "binding_eV": {"HSE06": 0.76}}, {"fermi_level": "the conduction band's bottom", "reaction": "Ti_In(+1) + O_i(-2) → Ti_In–O_i(-1)", "binding_eV": {"HSE06": 1.32}}], "between_neutral_defects_in_HSE06": {"binding_eV": {"HSE06": 0.78}, "with_their_carriers_in_the_crystal": ["Ti_In(+1)"]}}, "stable_charges_in_HSE06": [2, 1, -1], "charge_transition_levels": [{"transition": "(+2/+1)", "above_valence_band_eV": {"HSE06": 0.51, "PBE0": 0.89, "r2SCAN": -0.18, "r2SCAN_in_the_large_cell": -0.16}, "below_conduction_band_in_HSE06_eV": 2.09}, {"transition": "(+1/-1)", "above_valence_band_eV": {"HSE06": 2.18, "PBE0": 2.57, "r2SCAN": 1.39, "r2SCAN_in_the_large_cell": 1.39}, "below_conduction_band_in_HSE06_eV": 0.42}], "levels_of_metastable_charges_between": [{"transition": "(+1/0)", "above_valence_band_eV": {"HSE06": 2.58, "r2SCAN": 1.59}, "below_conduction_band_in_HSE06_eV": 0.03}, {"transition": "(0/-1)", "above_valence_band_eV": {"HSE06": 1.79, "r2SCAN": 1.19}, "below_conduction_band_in_HSE06_eV": 0.81}], "parts_alone": {"Ti_In": {"stable_charges_in_HSE06": [1], "charge_transition_levels": []}, "O_i": {"stable_charges_in_HSE06": [2, 1, 0, -2], "charge_transition_levels": [{"transition": "(+2/+1)", "above_valence_band_eV": {"HSE06": 0.65, "PBE0": 1.03, "r2SCAN": -0.27, "r2SCAN_in_the_large_cell": -0.23}, "below_conduction_band_in_HSE06_eV": 1.95}, {"transition": "(+1/0)", "above_valence_band_eV": {"HSE06": 1.03, "PBE0": 1.41, "r2SCAN": 0.32, "r2SCAN_in_the_large_cell": 0.35}, "below_conduction_band_in_HSE06_eV": 1.58}, {"transition": "(0/-2)", "above_valence_band_eV": {"HSE06": 2.47, "PBE0": 2.85, "r2SCAN": 1.65, "r2SCAN_in_the_large_cell": 1.64}, "below_conduction_band_in_HSE06_eV": 0.13}], "levels_of_metastable_charges_between": [{"transition": "(-1/-2)", "above_valence_band_eV": {"HSE06": 2.03, "PBE0": 2.41, "r2SCAN": 1.44, "r2SCAN_in_the_large_cell": 1.41}, "below_conduction_band_in_HSE06_eV": 0.57}]}}, "states": [{"method": "HSE06", "charge": 2, "stable_for_fermi_levels_eV": [0.0, 0.51], "net_spin_μB": 1, "structure": "One Ti lies on a 6-fold site of In, with 7 O at 1.91 to 2.13 Å. One O lies 0.97 Å from a 4-fold site of O, with 1 O at 1.30 Å, 1 Ti at 2.12 Å and 1 In at 2.27 Å. Those two atoms are 2.12 Å apart. Of the host's other atoms, these have drawn apart: In–O from 2.21 to 3.11 Å. Its largest moments, in μB, are 0.53 on O and 0.42 on O.", "energy_eV": {"HSE06": 2531.784}, "of_which_Kumagai_Oba_correction_eV": 0.593, "nearest_atoms": ["O 0.66 0.17 0.81", "Ti -0.66 -0.17 -0.81", "O -0.20 1.14 0.74", "O -1.89 -1.16 -1.89", "O -1.45 -1.07 0.69", "O 0.67 -1.51 -1.39", "O -1.82 1.39 -1.38", "O 0.80 1.10 -1.69", "In 2.23 0.24 2.45", "O 3.08 1.54 0.87", "O 0.92 -1.22 3.24", "In 1.74 2.61 -0.35", "O 3.18 -1.22 1.29"], "next_state_found": {"method": "HSE06", "higher_by_eV": {"HSE06": 0.2}, "net_spin_μB": 1, "structure": "One O lies between the sites, with 1 O at 1.30 Å, 1 Ti at 2.03 Å and 1 In at 2.44 Å. One Ti lies 0.37 Å from a 6-fold site of In, with 6 O at 1.85 to 2.15 Å. Those two atoms are 2.03 Å apart. Its largest moments, in μB, are 0.53 on O and 0.38 on O."}}, {"method": "HSE06", "charge": 1, "stable_for_fermi_levels_eV": [0.51, 2.18], "net_spin_μB": 0, "structure": "One O lies between the sites, with 1 O at 1.43 Å, 1 Ti at 1.96 Å and 1 In at 2.18 Å. One Ti lies on a 6-fold site of In, with 7 O at 1.96 to 2.15 Å. Those two atoms are 1.96 Å apart. Of the host's other atoms, these have drawn apart: In–O from 2.21 to 3.01 Å.", "energy_eV": {"HSE06": 2532.297}, "of_which_Kumagai_Oba_correction_eV": 0.153, "nearest_atoms": ["O 0.67 0.12 0.71", "Ti -0.67 -0.12 -0.71", "O -0.15 1.28 0.63", "O -1.59 -1.05 0.75", "O -1.96 -1.16 -1.84", "O 0.59 -1.53 -1.38", "O -1.91 1.40 -1.37", "O 0.71 1.10 -1.81", "In 2.07 0.24 2.38", "O 3.03 1.56 0.87", "In 1.57 2.54 -0.33", "O 3.10 -1.24 1.30", "O 0.82 -1.24 3.27"], "next_state_found": {"method": "HSE06", "higher_by_eV": {"HSE06": 0.27}, "net_spin_μB": 0, "structure": "One Ti lies on a 6-fold site of In, with 6 O at 1.87 to 2.18 Å. One O lies between the sites, with 1 O at 1.42 Å, 1 Ti at 1.89 Å and 1 In at 2.33 Å. Those two atoms are 1.89 Å apart."}}, {"method": "HSE06", "charge": 0, "stable_for_fermi_levels_eV": null, "net_spin_μB": 1, "structure": "One Ti lies on a 6-fold site of In, with 7 O at 1.85 to 2.23 Å. One O lies between the sites, with 1 Ti at 1.85 Å, 4 O at 2.04 to 2.61 Å and 2 In at 2.15 to 2.63 Å. Those two atoms are 1.85 Å apart. Of the host's other atoms, these have drawn apart: O–In from 2.21 to 2.99 Å. Its largest moments, in μB, are 0.54 on O and 0.46 on O.", "energy_eV": {"HSE06": 2534.874}, "of_which_Kumagai_Oba_correction_eV": 0}, {"method": "HSE06", "charge": -1, "stable_for_fermi_levels_eV": [2.18, 2.6], "net_spin_μB": 0, "structure": "One Ti lies 0.41 Å from a 6-fold site of In, with 6 O at 1.77 to 2.31 Å. One O lies between the sites, with 1 Ti at 1.77 Å, 2 In at 2.14 to 2.22 Å and 5 O at 2.40 to 2.75 Å. Those two atoms are 1.77 Å apart. Of the host's other atoms, these have drawn apart: O–In from 2.21 to 2.95 Å.", "energy_eV": {"HSE06": 2536.666}, "of_which_Kumagai_Oba_correction_eV": 0.12, "nearest_atoms": ["Ti -0.66 0.30 -0.51", "O 0.66 -0.30 0.51", "O -0.48 1.87 0.48", "O -1.92 -0.59 0.75", "In 1.64 0.67 2.15", "O 0.40 1.52 -1.91", "O 0.37 -1.20 -1.69", "In 1.88 -1.96 -0.32", "O -2.25 -0.67 -1.88", "O 2.98 -0.74 1.31", "O -2.39 2.11 -1.60", "O 0.50 -0.79 3.21", "O 0.39 -3.11 0.72", "In -0.90 -2.04 2.10"], "next_state_found": {"method": "HSE06", "higher_by_eV": {"HSE06": 0.48}, "net_spin_μB": 0, "structure": "One Ti lies 0.45 Å from a 6-fold site of In, with 7 O at 1.82 to 2.29 Å. One O lies between the sites, with 1 Ti at 1.82 Å, 3 In at 2.25 Å and 6 O at 2.39 to 2.57 Å. Those two atoms are 1.82 Å apart."}}], "search": {"charges_tried": [-3, -2, -1, 0, 1, 2], "r2SCAN_relaxations_in_the_small_cell": 309, "r2SCAN_relaxations_in_the_main_cell": 28, "HSE06_relaxations": 24}, "host_crystal": {"lattice": "relaxed in r²SCAN", "primitive_cell_Å": ["5.0785 5.0785 5.0785", "5.0785 -5.0785 -5.0785", "-5.0785 5.0785 -5.0785"], "atoms_Å": ["In 0.0000 0.0000 0.0000", "In 0.0000 5.0785 0.0000", "In 0.0000 0.0000 -5.0785", "In 5.0785 0.0000 0.0000", "In -2.1945 5.0785 -2.5393", "In 7.2731 0.0000 -2.5393", "In 2.1945 0.0000 -2.5393", "In 2.8840 5.0785 -2.5393", "In 2.5393 2.8840 0.0000", "In 2.5393 2.1945 -5.0785", "In 7.6178 2.1945 0.0000", "In -2.5393 2.8840 -5.0785", "In 0.0000 2.5393 -7.2731", "In 5.0785 2.5393 2.1945", "In 5.0785 2.5393 -2.8840", "In 0.0000 2.5393 -2.1945", "O 0.9685 1.4232 -3.7361", "O 4.1100 3.6553 -1.3424", "O -0.9685 3.6553 -3.7361", "O 6.0471 1.4232 -1.3424", "O 0.9685 8.7339 -1.3424", "O 4.1100 -3.6553 -3.7361", "O -0.9685 6.5017 -1.3424", "O 6.0471 -1.4232 -3.7361", "O 1.3424 6.0471 -3.6553", "O 3.7361 -0.9685 -1.4232", "O 1.3424 4.1100 -1.4232", "O 3.7361 0.9685 -3.6553", "O 3.7361 6.0471 3.6553", "O 1.3424 -0.9685 -8.7339", "O 3.7361 4.1100 1.4232", "O 1.3424 0.9685 -6.5017", "O 1.4232 6.4210 0.9685", "O 3.6553 -1.3424 -6.0471", "O 3.6553 6.4210 -0.9685", "O 1.4232 -1.3424 -4.1100", "O 3.6553 3.7361 -4.1100", "O 1.4232 1.3424 -0.9685", "O 1.4232 3.7361 -6.0471", "O 3.6553 1.3424 0.9685"], "static_permittivity_in_r2SCAN_xx_yy_zz": [10.5, 10.5, 10.5], "supercells": {"small": {"atoms": 80, "nearest_image_Å": 10.2}, "main": {"atoms": 160, "nearest_image_Å": 14.4, "matrix": [[-1, 1, 0], [-1, -1, -2], [-1, -2, -1]], "k_point": [-0.02, 0.52, -0.25]}, "large": {"atoms": 320, "nearest_image_Å": 17.6}}}, "notes_on_the_results": {"notes_with_values_in_HSE06_unless_they_name_another_method": ["Ti_In(+3) has a state in which atoms of the host have joined or left their sites to take the further holes, which isn't counted. It would lie under the less positive charges for a Fermi level below 0.45 eV.", "In HSE06 the host traps a hole by itself, 0.11 eV from the band's edge, so a further one that a defect holds no more than 0.05 eV deeper isn't counted."]}, "run_times": ["search of many r²SCAN relaxations, four at a time, in the small cell, 10 runs (80 to 81 atoms): 511 to 1,810 s each on 16 vCPUs (AMD EPYC, Intel Xeon).", "r²SCAN relaxation, in the main cell, 29 runs: 64 to 555 s each on 8 vCPUs (AMD EPYC, Intel Xeon).", "HSE06 band edges, in the primitive cell (40 atoms): 15 s on 32 vCPUs (AMD EPYC).", "r²SCAN band edges, in the primitive cell, 2 runs (40 atoms): 7 to 12 s each on 32 vCPUs (AMD EPYC).", "HSE06 relaxation, in the main cell, 25 runs: 6 to 40 s each on one H100.", "r²SCAN relaxation, in the large cell: 54 s on 32 vCPUs (AMD EPYC).", "r²SCAN relaxation, in the large cell, 3 runs: 7 to 13 s each on one H100.", "PBE0 relaxation, in the main cell, 4 runs: 7 to 10 s each on one H100.", "PBE0 band edges, in the primitive cell (40 atoms): 12 s on 32 vCPUs (AMD EPYC)."]}